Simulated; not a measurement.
{"property": "capture of carriers at a defect's level", "host": "α-quartz SiO₂", "formula": "SiO2", "space_group": "P3_221", "defect": "Ga on a site of Si next to P on a site of Si", "symbol": "Ga_Si–P_Si", "level": "(-1/-2)", "series": ["Capture at the levels of Ga_Si–P_Si in α-quartz SiO₂", "Capture at the (-1/-2) level of Ga_Si in α-quartz SiO₂, alone and with a neighbouring defect", "Capture at the (-1/-2) level of P_Si in α-quartz SiO₂, alone and with a neighbouring defect"], "method": "Every value is calculated by DFT, and not measured, in our plane-wave PAW DFT code. Each is under its method's name: the screened hybrid HSE06; DD-r²SCAN, which is r²SCAN with a share of 1/ε∞ = 0.417 of unscreened exact exchange; the middle-range hybrid HISS; or plain r²SCAN, whose gap is too narrow. The cell has 144 sites, on r²SCAN's lattice, with one mean-value k-point and smooth cutoffs centred on 510 eV (HSE06 and HISS) and 540 eV (DD-r²SCAN and r²SCAN). Each charge's start came from a search of many sites, shapes and spins in r²SCAN and HSE06, on an earlier build. HSE06 relaxed those starts. To find two states that a downhill path joins, one charge's structure is then given the other charge and relaxed. Each method relaxed both states at those spins, and followed each along the line through the minima, with closed shells kept unpolarised. Lower electronic states were searched for at both minima's structures, and not at the other points. The points take a looser SCF tolerance than the default, which moved a test's energy by under 0.2 meV. Where the carrier leaves its orbital on the defect, the difference of the two curves is extended as a straight line. Levels have Kumagai and Oba's correction (Phys. Rev. B 89, 195205), and count from that method's own band edges. The ions beyond the cell are added, as a second vibration that a point charge displaces, to the relaxation energies, Huang–Rhys factors, light, barriers and cross-sections. Cross-sections follow Alkauskas, Yan and Van de Walle (Phys. Rev. B 90, 075202), on each method's anharmonic curves. All take HSE06's electron–phonon coupling with the bands within 26 meV of the edge, uncorrected for the cell's charge, and a point charge's Sommerfeld factor at HSE06's harmonic mean mass. That analysis is by our own code. There is no spin–orbit coupling, dispersion term, vibrational entropy or narrowing of the gap by vibrations.", "lab_check": {"result": "This kind missed most of the marks that were set before it was compared with measurements. Only its levels passed. The figures are HSE06's, mostly for Si, Ge and GaN, and no gate oxide or silicon nitride was checked.", "levels": "Passed in HSE06 and DD-r²SCAN, and missed in the other two. 55 of 57 were found, and missed by 0.13 eV on average (10% of the gap), and by up to 0.67. DD-r²SCAN's missed by 0.13, HISS's by 0.18 and r²SCAN's by 0.28. Differences within a host missed by 0.14 eV, which is 90% of their mean size, though those over 0.2 eV had the right sign in 93% of pairs. The only three in oxides (Ga₂O₃ and ZnO) were all about 0.4 eV too shallow (34 to 71% of their depth). HSE06's gaps of GaN and AlN are 8% too narrow, and the other hybrids' 5 to 16% too wide. Oxides' gaps may be further off.", "relaxation_energies": "Missed. 20 were too large by 0.17 eV on average (53% of the measured mean), as an offset and not a factor, and the other hybrids' were larger still. In GaN about 0.07 eV of that comes from how the measured ones are defined. Changes within a host were good to 28%, and those over 0.1 eV had the right sign in 96% of pairs. Ten phonon energies were 37% too low, largely as they leave out the ions beyond the cell.", "light": "Missed. All 16 energies were too low, by 0.45 eV on average (17%; DD-r²SCAN's missed by 12% and HISS's by 11%) and by up to 1.3 in ZnO, though changes over 0.2 eV within a host all had the right sign. Ten widths in GaN were within 11% on average, but their order was unreliable.", "cross_sections": "Missed badly. 30 of 44 got a value. The 16 that release under three times their relaxation energy were off by a median factor of 10, and by up to 10⁵. The other 14 were off by a median factor of about 6,000, and by up to 10¹⁰ or more, nearly all too low, as were all 7 at attractive centres.", "barriers": "Missed. The cross-sections' own had a value for only 11, which missed by 0.02 eV on average, or as much as their size. Of the 16 classical barriers on the curves, 8 were under 0.1 eV, and the rest were 0.12 to 2.3 eV. So a high barrier or a small cross-section here doesn't show that the real capture is slow."}, "known_error": "A random sample, of 69 levels of 25 defects, was repeated in HSE06 in a cell about twice as large, at one k-point. In gaps over 2 eV the levels moved by 0.3% of the gap on average, the relaxation energies by 1.5% of their mean and the barriers by 5% of theirs. In narrower gaps those were 1.3%, 7% and 27%, the last mostly in a few cases. Cross-sections typically moved under twofold, but at worst by over 10⁵ (in Ge). By the later, fuller set of those repeats, about one in nine distances between the minima, and one in seven Huang–Rhys factors, moved by 10% or more. Searching 26 crossings in all coordinates changed their barriers by about 20% of their mean, and lowered 5 by over 0.1 eV. In a small cell, VASP's HSE06 repeated 172 sums of the two relaxation energies to 0.3% of their mean in the wider gaps, and to 0.5% in the narrower. In one more it ended in another electronic state, and was 55% higher. A barrier that rests on an extended curve is rough. Searching 61 defects again, with three times the random moves, found a lower state at 7 of their 183 stable charges (4%).", "definitions": "Q is the mass-weighted distance along the straight line from the higher charge's minimum (x = 0) to the lower's (x = 1). A charge's relaxation energy is its energy at the other's structure above its own minimum. Its phonon energy is from the cell's curvature along Q about that minimum, and its Huang–Rhys factor counts the phonons in its relaxation. A barrier on the curves is the least classical energy at which the two states meet, with the carrier at its band's edge. Tunnelling or a crossing off the line can make a real activation energy far lower, and a repulsive centre's field adds to it. Marcus's is (released − λ)²/4λ, for the mean relaxation energy λ, where the two are within twofold. A capture is inverted if it releases more than the final charge's relaxation energy. Light's energies are vertical ones, between the level and that band's edge. They're given where they lie in the gap and both charges keep the carrier on the defect, and don't show that it glows. A width is at half height, for a Gaussian. It takes one vibration along the line for all those in the cell, and so is narrower than they would give wherever soft and stiff ones both take part. A cross-section is for direct capture by many phonons alone, into one final structure, and is the coefficient over √(3kT/m), with the density-of-states mass. It leaves out capture through excited or hydrogen-like states, other vibrations, Auger capture and light, so a real one can be far larger. The carrier is taken to be in its band, though many oxides trap holes by themselves. A host's atom between the sites, with an empty site beside it, has sometimes just swung aside by about 1 Å, with its bonds whole. A small v is a vacancy.", "notes_with_values_in_HSE06_unless_they_name_another_method": ["Some of these results are doubtful; see the notes after them."], "band_gap_eV": {"HSE06": 7.82, "DD-r²SCAN": 10.58, "HISS": 8.97, "r²SCAN": 6.61}, "level_above_valence_band_eV": {"HSE06": 6.0, "DD-r²SCAN": 7.99, "HISS": 6.86, "r²SCAN": 5.19}, "distance_between_the_minima_u½Å": {"HSE06": 6.83, "DD-r²SCAN": 7.26, "HISS": 7.08, "r²SCAN": 6.77}, "longest_move_of_an_atom_Å": {"HSE06": 1.18, "DD-r²SCAN": 1.23, "HISS": 1.21, "r²SCAN": 1.16}, "part_of_each_relaxation_energy_from_ions_beyond_the_cell_eV": 0.33, "states": [{"charge": -1, "net_spin_μB": 1, "structure_in_HSE06": "One P lies on a 4-fold site of Si, with 4 O at 1.54 to 1.72 Å. One Ga lies on a 4-fold site of Si, with 4 O at 1.79 to 1.85 Å. Those two atoms are 3.16 Å apart.", "relaxation_energy_eV": {"HSE06": 3.09, "DD-r²SCAN": 3.46, "HISS": 3.37, "r²SCAN": 2.9}, "phonon_energy_meV": {"HSE06": 49, "DD-r²SCAN": 52, "HISS": 51, "r²SCAN": 47}, "Huang_Rhys_factor": {"HSE06": 59.0, "DD-r²SCAN": 63.0, "HISS": 62.0, "r²SCAN": 57.0}}, {"charge": -2, "net_spin_μB": 0, "structure_in_HSE06": "One O lies between the sites, with 2 Si at 1.61 to 1.81 Å. One P lies 0.30 Å from a 4-fold site of Si, with 3 O at 1.56 to 1.65 Å. One Ga lies on a 4-fold site of Si, with 4 O at 1.80 to 1.84 Å. A 2-fold site of O is empty, 1.58 Å from the O, 1.44 Å from the P and 4.13 Å from the Ga. Of the host's other atoms, these have drawn together: Si–Si from 3.06 to 2.50 Å.", "relaxation_energy_eV": {"HSE06": 2.6, "DD-r²SCAN": 2.78, "HISS": 2.8, "r²SCAN": 2.4}, "phonon_energy_meV": {"HSE06": 56, "DD-r²SCAN": 57, "HISS": 57, "r²SCAN": 54}, "Huang_Rhys_factor": {"HSE06": 43.0, "DD-r²SCAN": 46.0, "HISS": 46.0, "r²SCAN": 41.0}}], "electron_capture": {"reaction": "Ga_Si–P_Si(-1) + e⁻ → Ga_Si–P_Si(-2)", "centre": "repulsive", "energy_released_eV": {"HSE06": 1.82, "DD-r²SCAN": 2.59, "HISS": 2.11, "r²SCAN": 1.42}, "barrier_on_the_curves_eV": {"DD-r²SCAN": 0.01}, "Marcus's_barrier_eV": {"HSE06": 0.09, "DD-r²SCAN": 0.02, "HISS": 0.08, "r²SCAN": 0.14}, "absorbed_light_that_frees_the_carrier_eV": {"HSE06": 4.91, "DD-r²SCAN": 6.05, "HISS": 5.48, "r²SCAN": 4.32}, "doubts_on_the_cross_section": "A point charge overstates the repulsion of so heavy or weakly screened a carrier.", "direct_multiphonon_cross_section_at_300_K_cm²": {"HSE06": 6.3e-21, "DD-r²SCAN": 2e-18, "HISS": 4e-20, "r²SCAN": 5.9e-23}, "its_range_among_the_hybrids_in_decades": 2.5, "in_HSE06": {"coupling_eV_per_u½Å": 0.028, "coupling_taken_at": "Ga_Si–P_Si(-2)", "Sommerfeld_factor_at_300_K": 3.5e-05, "coefficient_at_300_K_cm³_per_s": 1.1e-13, "cross_section_cm²": {"150 K": 2.4e-23, "450 K": 1e-19}, "its_activation_energy_near_300_K_eV": 0.19}}, "hole_capture": {"reaction": "Ga_Si–P_Si(-2) + h⁺ → Ga_Si–P_Si(-1)", "centre": "attractive", "energy_released_eV": {"HSE06": 6.0, "DD-r²SCAN": 7.99, "HISS": 6.86, "r²SCAN": 5.19}, "barrier_on_the_curves_eV": {"HSE06": "over 2.5", "DD-r²SCAN": "over 2.5", "HISS": "over 2.5", "r²SCAN": "not found, as too few points count"}, "Marcus's_barrier_eV": {"HSE06": 0.87, "DD-r²SCAN": 1.9, "HISS": 1.16, "r²SCAN": 0.61}, "emitted_light_eV": {"HSE06": 2.91, "DD-r²SCAN": 4.53, "HISS": 3.49, "r²SCAN": 2.29}, "its_width_at_0_K_eV": {"HSE06": 0.53, "DD-r²SCAN": 0.52, "HISS": 0.53, "r²SCAN": 0.53}, "doubts_on_the_cross_section": "An attractive centre often captures much faster through its hydrogen-like states.", "direct_multiphonon_cross_section_at_300_K_cm²": {"HSE06": "under 1e-24", "DD-r²SCAN": "under 1e-24", "HISS": "under 1e-24"}, "in_HSE06": {"coupling_eV_per_u½Å": 0.024, "coupling_taken_at": "Ga_Si–P_Si(-1)", "Sommerfeld_factor_at_300_K": 130.0}}, "agreement_between_methods": {"the_level_lies": {"in the gap's upper half": "HSE06, DD-r²SCAN, HISS and r²SCAN"}, "the_lower_barrier_on_the_curves_is": {"the electron's": "HSE06, DD-r²SCAN and HISS"}, "the_electron's_capture_is": {"not inverted": "HSE06, DD-r²SCAN, HISS and r²SCAN"}, "the_hole's_capture_is": {"inverted": "HSE06, DD-r²SCAN, HISS and r²SCAN"}, "range_of_λ_among_the_hybrids_as_percent_of_its_mean": 9}, "atoms_in_HSE06": {"orbital_that_takes_the_carrier": "By Löwdin's projections at x = 0.5 and one k-point, which can make like atoms differ, it has 44% on P1 (mostly s), 28% on O4 (mostly p) and 9% on O3 (mostly p), and 1% on the half of the atoms that is furthest from the defect.", "bonds_and_near_distances_that_change_most_Å_from_-1_to_-2": ["Si2–O4 3.231 → 1.805", "O4–P1 1.718 → 2.839", "O3–O4 3.27 → 4.24", "Si1–Si2 2.987 → 2.498", "Si2–O8 1.617 → 1.730", "Si2–O10 1.611 → 1.722", "O9–Si2 1.610 → 1.680"], "columns": "atom | place at x = 0, in Å from the defect's middle | move to x = 1, in Å | moments at x = 0 and 1, in μB | Bader charges likewise", "nearest_atoms": ["P1 | 0.75 -1.00 0.96 | 0.01 0.05 0.04 | 0.47 0.00 | 3.08 2.40", "Ga1 | -0.75 1.00 -0.96 | -0.09 0.01 -0.01 | 0.01 0.00 | 2.07 2.07", "O1 | 0.33 0.37 0.41 | -0.17 -0.01 0.02 | 0.03 0.00 | -1.51 -1.51", "O2 | 0.80 -1.98 -0.32 | -0.05 0.04 -0.01 | 0.02 0.00 | -1.63 -1.63", "O3 | -0.67 -1.67 1.53 | 0.16 0.00 0.24 | 0.16 0.00 | -1.60 -1.64", "O4 | 2.45 -0.78 1.08 | 1.14 -0.23 -0.17 | 0.19 0.00 | -1.57 -1.66", "O5 | -1.84 -0.27 -1.61 | -0.08 0.05 -0.08 | 0.00 0.00 | -1.54 -1.54", "O6 | -1.81 2.31 -0.35 | -0.08 0.04 -0.05 | 0.00 0.00 | -1.54 -1.55", "O7 | 0.29 1.64 -2.29 | -0.02 0.00 0.04 | 0.00 0.00 | -1.54 -1.55", "Si1 | 3.24 -1.18 2.44 | 0.30 -0.10 0.06 | 0.03 0.00 | 3.33 3.31", "O8 | 4.77 -1.40 1.97 | 0.40 -0.04 0.54 | 0.01 0.00 | -1.67 -1.66", "O9 | 5.11 0.49 0.10 | 0.20 0.02 -0.04 | 0.00 0.00 | -1.68 -1.66", "Si2 | 5.66 -0.89 0.71 | -0.26 -0.07 0.15 | 0.00 0.00 | 3.35 3.33", "O10 | 7.15 -0.67 1.28 | -0.08 -0.10 -0.08 | 0.00 0.00 | -1.68 -1.66"]}, "curves_in_HSE06": {"columns": "x | Q in u½Å | the cell's energy in eV above its own minimum, of Ga_Si–P_Si(-1) | of Ga_Si–P_Si(-2). Brackets mark a point that the curve leaves out, as one charge's electrons are changing their state there or before it, and a dash one that wasn't obtained.", "points": ["-0.34 | -2.33 | 2.661 | (5.683)", "-0.27 | -1.85 | 1.453 | (4.400)", "-0.20 | -1.33 | 0.643 | 3.465", "-0.13 | -0.87 | 0.236 | 2.904", "0.00 | 0.00 | 0.000 | 2.272", "0.10 | 0.68 | 0.096 | 1.956", "0.20 | 1.37 | 0.324 | 1.703", "0.30 | 2.05 | 0.622 | 1.478", "0.40 | 2.73 | 0.956 | 1.265", "0.50 | 3.42 | 1.298 | 1.051", "0.60 | 4.10 | 1.630 | 0.822", "0.70 | 4.78 | 1.936 | 0.577", "0.80 | 5.47 | 2.208 | 0.324", "0.90 | 6.15 | 2.459 | 0.104", "1.00 | 6.83 | 2.753 | 0.000", "1.12 | 7.68 | 3.432 | 0.296", "1.17 | 8.00 | 3.882 | 0.634", "1.23 | 8.43 | 4.841 | 1.460", "1.29 | 8.82 | 6.155 | 2.676"]}, "host_crystal": {"primitive_cell_Å": ["4.9192 0.0000 0.0000", "-2.4596 4.2602 0.0000", "0.0000 0.0000 5.4160"], "supercell_matrix": [[-2, 1, 0], [-2, -3, 0], [2, 1, 2]], "nearest_image_Å": 13, "means_over_directions_in_r²SCAN": {"optical_permittivity": 2.4, "static_permittivity": 4.5, "mean_longitudinal_optical_phonon_meV": 124}, "masses_of_one_band_and_valley_in_HSE06": {"electron": {"density_of_states": 0.49, "harmonic_mean": 0.49}, "hole": {"density_of_states": 4.2, "harmonic_mean": 3.0}}}, "notes_on_the_results": {"notes_with_values_in_HSE06_unless_they_name_another_method": ["This Ga_Si–P_Si(-1) lies 0.02 eV above the lowest that was found at that charge. The level between the two charges' lowest states is at 6.02 eV from the valence band's edge.", "Ga_Si–P_Si(-1) is never the lowest charge (a negative U), by at least 0.76 eV: 0 and -2 are equal at 6.79 eV from the valence band's edge.", "In the search for starts this pair at -2 lay above its separated parts at every Fermi level, so there it isn't bound, and would last only while they can't move.", "In HSE06 and HISS the bound on the hole's barrier holds only on this straight line. Two parabolas with the mean relaxation energy would cross at under half that height, so a bent path may be far lower.", "In HSE06, DD-r²SCAN, HISS and r²SCAN an atom moves by over 0.6 Å, so one straight vibration describes the change only roughly.", "A level that involves a strongly relaxed state can depend on the cell. "]}, "run_times": ["HSE06 relaxation and search for lower electronic states in our DFT code, 3 runs (144 atoms): 19 to 28 s each on one H100.", "HSE06 in our DFT code: both charges' relaxations, the points of both curves, and the searches for lower electronic states (144 atoms): 179 s on one H100.", "HSE06 relaxation of the perfect supercell, and band edges in the primitive cell, in our DFT code (144 atoms): 15 s on one H200.", "HSE06 electron–phonon couplings with the band edges in our DFT code (144 atoms): 118 s on one H100.", "DD-r²SCAN in our DFT code: both charges' relaxations, the points of both curves, and the searches for lower electronic states (144 atoms): 244 s on one H100.", "DD-r²SCAN relaxation of the perfect supercell, and band edges in the primitive cell, in our DFT code (144 atoms): 14 s on one H200.", "HISS in our DFT code: both charges' relaxations, the points of both curves, and the searches for lower electronic states (144 atoms): 271 s on one H100.", "HISS relaxation of the perfect supercell, and band edges in the primitive cell, in our DFT code (144 atoms): 24 s on one H200.", "r²SCAN in our DFT code: both charges' relaxations, the points of both curves, and the searches for lower electronic states (144 atoms): 766 s on 32 vCPUs (AMD EPYC 9755).", "r²SCAN relaxation of the perfect supercell, and band edges in the primitive cell, in our DFT code (144 atoms): 10 s on 32 vCPUs (AMD EPYC)."]}